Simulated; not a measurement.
{"formula": "SrMnSn", "space_group": "P4/nmm", "property": "a calculation that gave no result", "of": {"calculation": "spin-polarised G₀W₀", "settings": {"start": "HSE06"}}, "method": {"name": "spin-polarised G₀W₀, for the crystal as relaxed in r²SCAN", "program": "VASP 6.6.1"}, "notes": ["The remaining notes are on the crystal's structure and ground state.", "The ground state's two gaps alone don't show whether spin–orbit coupling has inverted the bands.", "r²SCAN can choose the wrong magnetic order, or give one to a crystal that really has none."], "caution": "The crystal's structure or ground state is in some doubt; see the notes after the results.", "structure": {"origin_choice": 2, "cell": {"a": 4.675, "c": 7.704}, "sites": [["Sr", "2c", 0.25, 0.25, 0.3255], ["Mn", "2a", 0.75, 0.25, 0], ["Sn", "2c", 0.25, 0.25, 0.7891]], "relaxed_in": "r²SCAN", "starting_structure": "a measured one from the Crystallography Open Database"}, "ground_state": {"method": "r²SCAN", "program": "our DFT code", "energy_above_hull_meV_per_atom": 0, "magnetic_order": "antiferromagnetic"}, "notes_on_the_results": {"notes": ["In so large a cell the basis's effect is found with parallel spins, and with those r²SCAN+U left no gap.", "The remaining notes are on the crystal's structure and ground state.", "Calculated moments can open a gap as narrow as this crystal's in one that is really a metal, as r²SCAN's do in TaSe₂, though a real gap may also be wider."]}, "run_times": {"this_calculation": ["VASP, ground state for G₀W₀, unfinished (6 atoms, 2 k-points): 87 s on 16 vCPUs (Intel Xeon)."]}}